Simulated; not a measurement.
{"formula": "NaSrPd4", "space_group": "F-43m", "property": "relaxed structure and formation energy", "method": {"name": "r²SCAN", "program": "dft", "known_error": "On alloys and other crystals with few anions or none in our tests, it missed measured formation enthalpies by 0.05 eV per atom and volumes by 1.5% on average. Its competing phases and elements may have used any of our builds. Put on one zero, their energies agreed within 0.13 meV per atom in nine of ten, but about one magnetic run in fifty ended in another state."}, "notes": ["A learned potential took the relaxation's first steps, and DFT finished it. No distortion of lower symmetry was looked for, except any that an order of spins or orbitals brings, so the crystal may be unstable against one.", "The hull is built from a list of measured and predicted phases of these elements, in the same method. Most of those were relaxed by a learned potential and then loosely by DFT, which in a few left the potential's cell as it was.", "In our tests the cohesive energies of 22 transition metals missed by 0.4 eV per atom on average, and a compound carries its elements' errors in proportion.", "The states at the Fermi level are averaged over about 0.1 eV.", "The formation energy is relative to bcc Na, fcc Sr (ferromagnetic in r²SCAN, unlike the real metal; the moments lower that metal by about 8 meV per Sr atom) and fcc Pd (ferromagnetic in r²SCAN, unlike the real metal; the moments lower that metal by about 10 meV per Pd atom).", "Our list of phases has no other structure of this formula, so none was compared."], "values": {"formation_energy_eV_per_atom": -0.474, "energy_above_hull_meV_per_atom": 0, "cohesive_energy_eV_per_atom": 3.69, "band_gap_eV": 0.0, "states_at_fermi_level_per_eV_per_atom": 0.42, "unenhanced_sommerfeld_coefficient_mJ_per_K2_per_mol_of_atoms": 0.98, "density_g_per_cm3": 7.82, "volume_Å3_per_atom": 18.99, "magnetic_order": "none", "dimensions_of_bonding": 3, "is_polar": false, "nearest_neighbours_Å": {"Pd–Pd": 2.71, "Na–Pd": 3.19, "Sr–Pd": 3.19}, "neighbours": {"Na": "12 Pd at 3.19 Å and 4 Sr at 3.33 Å", "Sr": "12 Pd at 3.19 Å and 4 Na at 3.33 Å", "Pd": "6 Pd (3 at 2.71 and 3 at 2.73 Å), 3 Na at 3.19 Å and 3 Sr at 3.19 Å [icosahedron]"}, "lowest_mixture_of_other_formulas": [{"formula": "NaSr3Pd8", "space_group": "R3m", "share_of_atoms": 0.5, "formation_energy_eV_per_atom": -0.576, "structure_is_from": "Alexandria"}, {"formula": "Na3SrPd8", "space_group": "R3m", "share_of_atoms": 0.5, "formation_energy_eV_per_atom": -0.328, "structure_is_from": "Alexandria"}], "energy_above_that_mixture_meV_per_atom": -22}, "structure": {"cell": {"a": 7.695}, "sites": [["Na", "4a", 0, 0, 0], ["Sr", "4c", 0.25, 0.25, 0.25], ["Pd", "16e", 0.6253, 0.6253, 0.6253]], "relaxed_in": "r²SCAN", "before_relaxation": {"source": "a calculated one from the Open Quantum Materials Database", "space_group": "F-43m", "cell": {"a": 7.762}, "sites": [["Na", "4a", 0, 0, 0], ["Sr", "4c", 0.25, 0.25, 0.25], ["Pd", "16e", 0.6252, 0.6252, 0.6252]]}}, "notes_on_the_results": {"notes": ["The relaxed crystal is itself among the listed phases, one from OQMD.", "No lower state came from starting with parallel spins."]}, "run_times": {"relaxation_and_ground_state": ["The learned potential PET-MAD, first guess at the structure, which DFT may not use (6 atoms): 11 s on 4 vCPUs (AMD EPYC).", "r²SCAN single point, 5 runs (6 atoms): from 6 s (7×7×7 k-mesh, light settings) to 11 s (7×7×7 k-mesh, spin-polarised, light settings) on 4 vCPUs (Intel Xeon), summing to 43 s.", "r²SCAN relaxation (6 atoms, 7×7×7 k-mesh, 4 steps): 9 s on 4 vCPUs (Intel Xeon).", "r²SCAN single point with band energies (6 atoms, 7×7×7 k-mesh, bands at 72 k-points): 14 s on 4 vCPUs (Intel Xeon).", "Together these used 5.1 vCPU-minutes."]}}